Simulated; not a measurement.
{"formula": "Pm2TbIn3Se6", "space_group": "C2/m", "property": "refractive index and optical absorption", "method": {"name": "r²SCAN+rVV10 by independent particles, moved to HSE06's gap, without excitons, local fields, phonons or spin–orbit coupling", "program": "our DFT code", "known_error": "We have no test with 4f electrons held in the core, and in our tests on 54 other crystals with direct gaps over 1.2 eV, it missed the refractive index measured below the gap by 3% on average."}, "notes": ["The 4f electrons of Pm and Tb are held in the core, so every transition from or to them is missing, and the real crystal can absorb light below these onsets.", "Spin–orbit coupling, which is left out, may lower the onsets.", "The onsets share the error of HSE06's gap. In our tests on six semiconductors with 4f electrons in the core, HSE06's gap was narrower than the measured one, mostly an edge of absorption, by 0.35 eV on average and by up to 0.6.", "Coordinates of k are in the reciprocal axes of the conventional cell.", "The remaining notes are on the crystal's structure and ground state.", "Pm and Tb are calculated as trivalent, with their 4f electrons held in the core, so those moments and levels are left out. Their PAW files are pslibrary's, regenerated with an added f projector that was set by agreement with VASP."], "caution": "Some of these results are doubtful; see the notes after them.", "values": {"refractive_index_at_long_wavelengths": 2.93, "electronic_permittivity": 8.59, "refractive_index_at_589_nm": 3.42, "refractive_index_at_589_nm_by_polarisation": {"along a": 3.29, "along b": 3.29, "perpendicular to the ab plane": 3.66}, "birefringence_at_long_wavelengths": 0.151, "birefringence_at_589_nm": 0.369, "abbe_number": null, "onset_of_direct_absorption_at_1_per_μm_eV": 2.0, "onset_above_band_gap_eV": 0.99, "onset_of_direct_absorption_at_10_per_μm_eV": 2.84, "direct_absorption_at_589_nm_per_μm": 2.3, "efficiency_of_an_ideal_solar_cell_0.5_μm_thick_by_direct_absorption_percent": 9.2}, "structure": {"cell": {"a": 7.236, "b": 12.528, "c": 8.033, "beta": 107.47}, "sites": [["Pm", "4g", 0, 0.3334, 0], ["Tb", "2a", 0, 0, 0], ["In", "2d", 0, 0.5, 0.5], ["In", "4h", 0, 0.1675, 0.5], ["Se", "4i", 0.2556, 0, 0.7843], ["Se", "8j", 0.2347, 0.1636, 0.2137]], "relaxed_in": "r²SCAN+rVV10", "starting_structure": "a calculated one from the Alexandria database"}, "ground_state": {"method": "r²SCAN+rVV10", "program": "our DFT code", "energy_above_hull_meV_per_atom": 64, "magnetic_order_without_4f_moments": "none"}, "notes_on_the_results": {"notes": ["Every transition is moved up by 0.29 eV, which makes the least direct gap 1.72 eV, as in HSE06. The band gap in HSE06 is 1.01 eV, and without phonons nothing is absorbed between the two.", "The transition across r²SCAN+rVV10's least direct gap, at a point near k = (0, 0.11, 0.5), is weak: its Kane energy 2|p|²/m is 0.02 eV, as a mean over polarisations. The first transition at that point whose mean Kane energy is 1 eV or more lies 1.10 eV higher.", "Some polarisation reaches 1 per μm at 1.98 eV, and at 2.08 eV all of them do, a spread of 0.10 eV. The first polarisation lies perpendicular to the ab plane and the last along b, 90° apart.", "Up to 9 eV, the mean ε₂, smoothed by 0.1 eV, has peaks of 17 at 3.8 eV and 17 at 4.8 eV.", "Light of 589 nm lies above the direct gap, so the index there is the real part of a complex one, which we haven't tested and which can change fast with the wavelength. The mean index rises by 0.3032 from 656 to 486 nm, for an Abbe number of 8.0, which doesn't count, since the crystal absorbs at or near those wavelengths.", "Sunlight (AM1.5G) offers 47.4 mA/cm² above the band gap of 1.01 eV, of which a film 500 nm thick on a mirror, with no reflection at its front, absorbs 14.5 by direct transitions. With only the radiative loss of a perfect absorber with that gap, a film's efficiency would be 9.2%. With so indirect a gap a real film also absorbs with a phonon's help, as silicon does, and could be far more efficient.", "The remaining notes are on the crystal's structure and ground state.", "At its size, the gap in r²SCAN+rVV10 is typically 20 to 40% too narrow, by our tests, and can be under half the real one."]}, "run_times": {"this_property": ["Our DFT code, HSE06 single point with band energies (12 atoms, 45 k-points, bands at 6 k-points): 3.3 min on 16 vCPUs (AMD EPYC).", "Our DFT code, r²SCAN+rVV10 single point with independent-particle optics (12 atoms, 100 k-points, 161 bands, k·p interpolation between the k-points): 29 s on 16 vCPUs (AMD EPYC).", "Our DFT code, r²SCAN+rVV10 single point with independent-particle optics (12 atoms, 100 k-points, 1 k-point for the optics, 35 empty bands): 16 s on 16 vCPUs (AMD EPYC).", "Together these used 65 vCPU-minutes."]}}